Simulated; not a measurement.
{"formula": "Fr2NaAlF6", "space_group": "R-3m", "property": "band gap", "method": {"name": "HSE06, without phonons or spin–orbit coupling, but for the values that name the coupling", "program": "dft"}, "notes": ["HSE06's band edges were sought on its k-mesh, at points where the ground state's bands lie at or near their edges, and where its own levels pointed to a narrower gap. So a place that symmetry doesn't fix is usually taken from those bands, and is only rough.", "The change that spin–orbit coupling makes to the gap is from HSE06 made self-consistent with it.", "Coordinates of k are in the reciprocal axes of the conventional cell.", "The remaining notes are on the crystal's structure and ground state.", "Nearly all the compounds of Fr from which the hull is built are copies of like elements' compounds, so a missing competing phase is likelier than usual."], "values": {"band_gap_eV": 8.4, "gap_type": "indirect", "valence_top_at": "near k = (0, 0.29, 1.5)", "conduction_bottom_at": "Γ", "least_direct_gap_eV": 8.49, "least_direct_gap_at": "Γ", "band_gap_with_spin_orbit_eV": 7.89, "gap_type_with_spin_orbit": "direct, or nearly so", "least_direct_gap_with_spin_orbit_eV": 7.89}, "structure": {"cell": {"a": 6.284, "c": 30.042}, "sites": [["Fr", "6c", 0, 0, 0.1282], ["Fr", "6c", 0, 0, 0.2808], ["Na", "6c", 0, 0, 0.4021], ["Al", "3a", 0, 0, 0], ["Al", "3b", 0, 0, 0.5], ["F", "18h", 0.1338, 0.8662, 0.4637], ["F", "18h", 0.1392, 0.8608, 0.0346]], "relaxed_in": "r²SCAN", "starting_structure": "a guess, made by putting other elements into another crystal's structure, with its cell estimated from like compounds, by learned potentials and a fit to DFT's volumes"}, "ground_state": {"method": "r²SCAN", "program": "dft", "energy_above_hull_meV_per_atom": 0, "band_gap_eV": 7.29, "band_gap_with_spin_orbit_eV": 6.99, "magnetic_order": "none"}, "notes_on_the_results": {"on_the_method": {"known_error": "In our tests on 19 halides to which it gave over 6 eV, HSE06 was 2 eV narrower than the measured gap on average."}}, "run_times": {"this_property": ["HSE06 single point with band energies, 2 runs (20 atoms): 22 s (16 k-points, bands at 2 k-points) and 23 s (25 k-points, bands at 4 k-points) on 32 vCPUs (Intel Xeon).", "HSE06+SOC single point with band energies (20 atoms, 16 k-points, bands at 2 k-points): 14 min on 32 vCPUs (Intel Xeon).", "Together these used 7.8 vCPU-hours."]}}